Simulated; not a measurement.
{"material": "amorphous Ta₅₁Al₂₆Ge₂₃ oxide", "nominal_atomic_percent": {"Al": 8.32, "Ge": 7.36, "O": 68.0, "Ta": 16.32}, "how_its_cells_were_made": "The learned potential PET-MAD-S 1.6 cooled 6 melts of about 100 atoms (starting temperature 4100 to 4300 K) at 91 to 95 K/ps, with its pressure corrected to DFT's, to 45% of their starting temperature, and then to 300 K in a few ps. VASP, in r²SCAN+rVV10 without spin, then relaxed each glass's atoms and volume at 0 K. Springs kept the hot anions from pairing. So fast a quench leaves more disorder than a real glass has, and the composition may really crystallise or unmix.", "cell": "Number 4 of 6. One cell's values scatter about the glass's.", "atoms_in_the_cell": {"Al": 9, "Ge": 7, "O": 70, "Ta": 17}, "structure": {"method": "A learned potential's quench, last relaxed in r²SCAN+rVV10 by our DFT code.", "cubic_cell_side_angstrom": 11.155, "positions_angstrom": {"Al": [[1.6, 1.82, 9.17], [1.06, 0.23, 6.56], [2.19, 5.7, 6.46], [3.16, 10.44, 9.56], [9.79, 9.3, 5.52], [3.6, 6.03, 3.59], [3.47, 3.29, 5.22], [7.29, 2.24, 9.45], [3.06, 9.77, 2.59]], "Ge": [[5.84, 5.84, 4.97], [4.28, 1.81, 7.96], [6.77, 9.92, 6.09], [3.48, 1.13, 0.87], [2.75, 4.53, 9.66], [5.04, 7.8, 7.48], [9.42, 7.97, 9.46]], "O": [[3.33, 7.87, 7.4], [8.25, 1.24, 2.3], [9.83, 10.8, 0.66], [1.28, 3.48, 10.14], [0.24, 8.78, 4.94], [8.38, 9.63, 6.74], [5.79, 1.65, 8.71], [7.79, 7.22, 2.73], [1.62, 0.67, 4.98], [6.25, 8.22, 0.6], [1.75, 9.81, 6.91], [2.93, 9.3, 4.26], [6.45, 9.15, 4.58], [9.13, 7.63, 5.24], [8.65, 6.7, 8.48], [0.9, 2.36, 1.54], [0.23, 2.89, 4.26], [2.28, 6.8, 2.77], [5.53, 9.45, 7.21], [10.22, 4.93, 5.38], [9.53, 3.71, 1.56], [2.7, 5.51, 8.15], [6.53, 3.44, 2.28], [7.94, 3.73, 8.66], [4.74, 9.4, 2.18], [4.72, 9.94, 10.17], [3.13, 2.9, 8.84], [3.76, 7.27, 0.47], [2.92, 2.73, 3.69], [5.22, 6.93, 3.7], [9.53, 2.27, 6.07], [1.11, 5.14, 1.28], [2.76, 0.38, 2.31], [0.9, 1.89, 7.31], [4.46, 4.74, 4.85], [10.5, 10.82, 6.55], [11.03, 0.4, 2.96], [4.3, 4.9, 10.44], [7.4, 5.16, 4.7], [5.57, 7.25, 9.04], [4.29, 2.28, 6.32], [3.08, 0.48, 8.21], [10.03, 4.78, 10.45], [8.48, 1.03, 8.41], [11.15, 7.43, 0.72], [10.76, 4.32, 7.75], [9.01, 10.58, 4.5], [6.97, 0.51, 6.03], [5.92, 6.67, 6.48], [9.88, 8.98, 2.55], [7.43, 10.88, 10.51], [3.66, 2.83, 0.77], [1.94, 4.06, 5.93], [2.01, 9.04, 1.41], [10.05, 6.06, 2.78], [2.19, 8.98, 9.57], [2.84, 6.64, 5.15], [11.05, 7.43, 9.17], [1.95, 6.21, 10.28], [2.57, 0.64, 10.61], [6.55, 2.92, 11.0], [6.38, 5.52, 0.51], [7.36, 9.95, 2.05], [9.53, 9.66, 9.19], [5.17, 0.63, 0.97], [0.08, 0.92, 9.62], [4.19, 5.01, 2.23], [8.68, 7.67, 11.01], [8.75, 1.96, 10.7], [1.06, 6.99, 6.89]], "Ta": [[5.16, 4.02, 1.05], [1.4, 1.65, 3.4], [5.34, 6.82, 10.84], [6.04, 10.24, 0.31], [9.51, 7.48, 1.59], [9.32, 4.92, 8.78], [8.81, 0.63, 6.61], [9.39, 10.86, 2.63], [7.98, 2.72, 1.25], [0.15, 3.81, 0.65], [6.35, 8.53, 2.83], [1.89, 7.21, 1.05], [0.02, 3.3, 6.09], [9.09, 6.03, 4.41], [9.57, 0.21, 10.1], [1.92, 8.5, 5.59], [1.71, 7.39, 8.74]]}}, "density": {"method": "The volume that VASP's r²SCAN+rVV10 gave after the learned potential's quench.", "known_error": "It was 4% from the measured density (root mean square) in 45 oxide glasses and dense films.", "g_per_cm3": 5.92}, "thermal_conductivity": {"method": "Calculated by the harmonic theory of Allen and Feldman, in r²SCAN+rVV10 without spin, by our plane-wave PAW DFT code. That relaxed the cell's atoms again at its volume, to 0.003 eV/Å, and found its force constants by perturbation theory, at 500 eV and Γ. They were interpolated to 4×4×4 wavevectors, with the long-ranged forces of the Born charges. A mode's diffusivity sums its couplings to the others by the heat flux, and we gave that sum's delta function a Gaussian's standard deviation of 1.1 meV, which is four spacings of the lower half of the modes. The modes have Bose–Einstein statistics, and the structure is frozen at every temperature. Anharmonicity, the long free paths of sound waves, any electrons' heat and a film's interfaces are left out.", "known_error": "It usually reads low, and it failed its check on films. For about 55 bulk oxide glasses at room temperature, it gave a median 0.8 of the measured value, and 0.65 to 1.1 for eight in ten. About a quarter of those were measured as diffusivities, which we multiplied by our own heat capacities. For 19 oxide and nitride films the median was 0.8 too, but that range was 0.5 to 1.6, and it predicted the changes between one laboratory's films no better than assuming none. In–Zn and In–Ga–Zn oxides read 0.45 to 0.75, and no oxide of Hf or Zr could be checked. Other temperatures are nearly unchecked, and the cold values can be much lower still, as Si₃N₄'s was at 100 K.", "at_300_k_w_per_m_k": 0.663, "along_x_y_and_z_at_300_k_w_per_m_k": [0.643, 0.659, 0.687], "by_temperature_w_per_m_k": {"100 K": 0.348, "150 K": 0.469, "200 K": 0.553, "250 K": 0.615, "300 K": 0.663, "400 K": 0.728, "500 K": 0.768, "600 K": 0.793}}, "dielectric_response": {"method": "Perturbation theory in r²SCAN+rVV10 by our DFT code, on a shifted 2×2×2 mesh, with the ions' part from the harmonic modes at Γ. One soft mode can dominate that part in a cell.", "known_error": "These weren't themselves checked against measurements. In 356 oxide cells both constants were a median 2% above those of a method in VASP, whose static constant erred by about 25% against measured oxides. That one was 1.6 to 1.8 times too high for five of nine films with much La or Zr, and only 0.4 to 0.6 of the four highest measured constants, those of Nb₂O₅, SrTa₂O₆, LaLuO₃ and a bismuth borate.", "electronic_dielectric_constant": 3.53, "static_dielectric_constant": 11.4, "mean_born_charges_e": {"Al": 3.2, "Ge": 3.71, "O": -2.13, "Ta": 5.55}}, "run_times": ["r²SCAN+rVV10 relaxation, perturbation theory with a field and Allen–Feldman sums in our DFT code (103 atoms): 770 s on 16 vCPUs (AMD EPYC)."]}